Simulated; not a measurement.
{"formula": "LiBaF3", "space_group": "Pm-3m", "property": "the electronic and static permittivities, Born charges and optical vibrations at Γ", "method": {"name": "the dielectric response, starting from the crystal as relaxed in r²SCAN+D3", "program": "our DFT code", "run_in": "r²SCAN+D3", "as_run": ["Our DFT code calculated the response to a field and the vibrations at Γ by perturbation theory in r²SCAN+D3, for the relaxed crystal."], "by_quantity": ["birefringence: r²SCAN+D3, of the electrons alone, at long wavelengths; in size", "refractive index: r²SCAN+D3, of the electrons alone, at long wavelengths"], "in_general": "Perturbation theory gives the electronic permittivity and, except in most magnets, the Born charges. Where it can't take the ground state's functional, another stands in. Harmonic vibrations give the ions' part. Against measurements, r²SCAN's electronic permittivity was typically 5% off (HSE06's 2%), at worst 31% high or 66% low, and the top frequency 3%. Across 120 crystals, r²SCAN's static permittivity was typically 4% off below 20, and 21% above. Our DFT code gives the electrons' response and force constants. A repeat uses VASP. Our own scripts take slopes where runs give only forces or Berry phases, impose symmetry and sum rules, find the modes, and apply Gonze and Lee's formulas."}, "notes": ["Our DFT code calculated the response to a field and the vibrations at Γ by perturbation theory in r²SCAN+D3, for the relaxed crystal."], "values": {"electronic_permittivity": 2.52, "static_permittivity": 12.2, "refractive_index": 1.586, "birefringence": 0, "lowest_optical_vibration_at_Γ_in_cm⁻¹": 145, "highest_vibration_at_Γ_without_the_longitudinal_shift_in_cm⁻¹": 389, "highest_vibration_at_Γ_with_the_longitudinal_shift_in_cm⁻¹": 508}, "structure": {"cell": {"a": 3.964}, "sites": [["Li", "1a", 0, 0, 0], ["Ba", "1b", 0.5, 0.5, 0.5], ["F", "3d", 0.5, 0, 0]], "relaxed_in": "r²SCAN+D3", "starting_structure": "a calculated one from the Materials Project"}, "notes_on_the_results": {"notes": ["Electronic permittivity ε∞, with the ions held: 2.52. Well below the gap and above the vibrations, the mean gives a refractive index of 1.586.", "Born charges in e, as means over directions: Li +1.05, Ba +2.74, F −1.26 (principal values −1.38, −1.38 and −1.03).", "Static permittivity, with the ions free and the cell held: 12.2. Of the 9.73 that the ions add to the mean, 8.41 comes from the vibration at 145 cm⁻¹ (kinetic energy 66% F and 31% Ba) and 1.19 from that at 389 cm⁻¹ (92% Li). The polar vibrations' mean frequency, weighted by what each adds and taken over inverse squares, is 154 cm⁻¹.", "Optical vibrations at Γ, without the longitudinal shift, in cm⁻¹: 145* (×3), 201 (×3), 329* (×3), 389* (×3). Those marked * are infrared-active. The lowest one's kinetic energy is 66% F and 31% Ba, and the highest one's 92% Li. With the field that a long polar wave brings, the highest frequency in any direction is 508 cm⁻¹, and that vibration's kinetic energy is 67% Li and 30% F."]}, "run_times": {"this_calculation": ["Our DFT code, r²SCAN+D3 DFPT Γ-point phonons, permittivity and Born charges with their ground state (5 atoms, 128 k-points, 128-point k-mesh for the density and further k-points of its own for the field's response): 8 s on 4 vCPUs (AMD EPYC)."]}}